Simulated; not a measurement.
{"step": "HCOOH* → HCO* + OH*", "covered_by": "cymene*, 1 in the cell, or 0.6 a nm²", "abbreviations": {"cymene": "p-cymene, C10H14"}, "face": "Ru(10-15)", "about": "Part of a network of reactions for the thermal atomic layer deposition of Ru on itself. The slab was cut from the crystal at rev-vdW-DF2's lattice (a = 2.711, c = 4.276 Å), and is 7.2 Å thick, with its lowest 50% of atoms held. It has narrow (0001) terraces, between steps of both close-packed sorts. In rev-vdW-DF2's tests of this slab with Cl, CO and an adatom, a finer k-mesh than the energies' moved an energy of adsorption by up to 0.01 eV (0.6%), a wider cell (where the site was the same) by 0.01 eV (0.6%), and more held layers by 0.13 eV (7.0%), where the percentages are of those energies' mean size.", "method": "Plane-wave PAW DFT in our DFT code. rev-vdW-DF2 made the structures and vibrations, from starts that learned potentials proposed, and r²SCAN+rVV10, optB88-vdW and RPBE are single points on those structures. optB88-vdW is close kin to rev-vdW-DF2, so their agreement shows little. RPBE has no dispersion, so it binds large fragments too weakly, to the slab and to each other. A star marks what is adsorbed. Energies are electronic, with no zero-point energy unless they say so. PET-MAD ran with D3 dispersion. The slab is Ru100, with its lowest 50 atoms held, in a cell of 1.69 nm² by 25 Å, with a dipole correction. Its k-mesh is 2×2 shifted for structures and 2×2 shifted for energies, which are extrapolated from a Gaussian smearing of 0.2 eV. Each energy had a search for lower electronic states. rev-vdW-DF2's also tested for a magnet, and the other methods have spin only where it found one. In a bond or a structure the slab's atoms are marked (s) and the layer's (l), and z is from the slab's highest atom under the layer alone. Atoms count as bonded within 1.22 times the sum of their covalent radii plus 0.1 Å, and hollows of different stacking aren't told apart. Wavenumbers are with the slab held still, so by the reduced mass the stretch of a bond to one of its atoms is too low, by up to about half where that atom is much the lighter. The layer is held still too, so the stretch of a heavy atom's bond to one of its light atoms can be several times too low. The layer's copies are spectators, and whatever the equation names is added to them. Every structure has that same count, which stay whole on the slab but are arranged anew, and its energy is taken against the layer alone, as its own search arranged it, which needn't be the lowest way. What is added can squeeze the spectators into the rest of a small cell, which can cost more than on a wide face at this coverage. Only a metal atom that is added, bare or in a complex, may bond to spectators, and not if one of its ligands is their like. Any other bond to one counts as another species, and so as another step. Whether such a layer would form, or last at a process's temperature, isn't tested here. Each reactant and product is at its lowest found, in a cell of its own with the whole layer.", "the_layer_alone_in_rev-vdW-DF2": {"copies_by_their_bonds": {"C to 1 Ru (×5); H to 1 Ru": 1}}, "search": "The learned potential PET-MAD began 18 scans and 40 guesses with the bonds half made, tried tops in 112 further arrangements of the spectators, and refined the lowest. DFT tried 3 of its lowest paths, and a lower one may exist. Moves between sites, of the spectators too, are taken to be faster than the step.", "known_errors": ["Against 15 barriers of small molecules on Ru, Rh, Ir and NiAl, derived from measurements (three are those of functionals that match molecular beams, one of them RPBE), the mean absolute error was 0.41 eV (46% of the mean size) in rev-vdW-DF2, 0.50 (55%) in r²SCAN+rVV10, 0.35 (39%) in optB88-vdW and 0.16 (18%) in RPBE. On average rev-vdW-DF2 put the 7 from the gas 0.56 eV (77%) too low, the 5 splittings on the surface 0.29 eV (31%) too low and the 3 recombinations 0.28 eV (22%) too high. In rev-vdW-DF2, 29 differences between them of over 0.2 eV (0.87 on average) were 58% off, and 86% had the right sign. So rev-vdW-DF2 missed our pass mark (0.2 eV and 25%, with differences under 50% off and 85% right in sign). RPBE met it. Trends between faces are barely tested. No measured case had a halogen, a precursor or a large ligand, or was on Mo or a silicide.", "That check is of clean faces. Among spectators only two values were checked, water's binding among O on Ru and CO's barrier to burning among O on Rh (with 0.44 of a layer, against the measured 0.5), and the mean absolute error was 0.18 eV (20% of the mean size) in rev-vdW-DF2, 0.33 (37%) in r²SCAN+rVV10, 0.18 (21%) in optB88-vdW and 0.27 (30%) in RPBE. These are too few for a pass.", "A lower arrangement may exist. A fragment that is no step's reactant has seldom had such a start.", "Of 161 random states and tops on covered faces, a search twice as long from another seed found one lower by over 0.1 eV for 29 (18%), by 1.12 eV at most, and only a higher one for 25. It found one for 1 of the 2 that had none.", "In 14 random cases with no spin in the narrower cells, VASP's r²SCAN+rVV10 gave the saddles' heights over their two ends within 0.008 eV of this program's on average (1.0% of their mean size), and 0.04 eV at worst."], "outcome": "The top is a saddle that was converged on DFT's forces, with a negative curvature along its mode. DFT relaxations from its two sides gave the structures before and after it. Those could stop at 0.05 eV/Å, so either may be a shelf and no true minimum.", "top_above_the_reactants_eV": {"covered": {"rev-vdW-DF2": 0.53, "r²SCAN+rVV10": 0.59, "optB88-vdW": 0.39, "RPBE": 0.53, "range": "0.20 eV, 39% of their mean size (0.20 eV without RPBE)"}}, "top_above_the_free_molecule_eV": {"covered": {"rev-vdW-DF2": -0.84, "r²SCAN+rVV10": -1.07, "optB88-vdW": -0.97, "RPBE": 0.11, "range": "1.18 eV, 158% of their mean size (0.23 eV without RPBE)", "signs": "differ, but only by RPBE's"}, "clean": {"rev-vdW-DF2": -0.87, "r²SCAN+rVV10": -1.12, "optB88-vdW": -0.9, "RPBE": -0.1}}, "top_above_the_products_eV": {"covered": {"rev-vdW-DF2": 1.49, "r²SCAN+rVV10": 1.64, "optB88-vdW": 1.28, "RPBE": 1.33, "range": "0.36 eV, 25% of their mean size (0.36 eV without RPBE)"}, "clean": {"rev-vdW-DF2": 1.48, "r²SCAN+rVV10": 1.64, "optB88-vdW": 1.36, "RPBE": 1.17}}, "reaction_energy_eV": {"covered": {"rev-vdW-DF2": -0.96, "r²SCAN+rVV10": -1.05, "optB88-vdW": -0.89, "RPBE": -0.8, "range": "0.25 eV, 27% of their mean size (0.16 eV without RPBE)", "signs": "agree"}}, "rise_of_the_top_from_the_clean_face_eV": {"rev-vdW-DF2": 0.03, "r²SCAN+rVV10": 0.05, "optB88-vdW": -0.07, "RPBE": 0.2, "range": "0.27 eV, of values near zero (0.12 eV without RPBE)", "signs": "differ"}, "rates": {"about": "By transition-state theory, at kT/h over the highest in free energy of the top and the two sides, with no tunnelling, diffusion or count of equivalent paths. Where two fragments meet, a constant is per site, and is to be multiplied by both coverages. The adsorbate's atoms vibrate harmonically on a rigid slab, with imaginary modes and those under 50 cm⁻¹ raised to that, which understates the entropy of what is loosely bound. They leave out the layer's own vibrations and the entropy of its arrangements.", "°C": [200, 300, 400], "forward": {"rev-vdW-DF2_zero_point_change_to_the_top_eV": -0.07, "rev-vdW-DF2_prefactor_over_the_top_at_300_°C_per_s": "1.2e+13", "log10_rate_constant_per_s": {"rev-vdW-DF2": [8.0, 9.0, 9.6], "r²SCAN+rVV10": [7.4, 8.5, 9.2], "optB88-vdW": [9.5, 10.2, 10.7], "RPBE": [8.1, 9.0, 9.7], "range": [2.1, 1.7, 1.5], "range_without_RPBE": [2.1, 1.7, 1.5]}}, "backward": {"rev-vdW-DF2_zero_point_change_to_the_top_eV": 0.06, "rev-vdW-DF2_prefactor_over_the_top_at_300_°C_per_s": "1.8e+13", "log10_rate_constant_per_s": {"rev-vdW-DF2": [-3.3, -0.4, 1.7], "r²SCAN+rVV10": [-4.9, -1.7, 0.5], "optB88-vdW": [-1.1, 1.4, 3.2], "RPBE": [-1.6, 1.0, 2.8], "range": [3.8, 3.1, 2.7], "range_without_RPBE": [3.8, 3.1, 2.7]}}, "from_the_gas": {"about": "Of an ideal gas that is trapped at every collision, and then either leaves or takes this step, on 15 sites a nm². It assumes a free way to where the path begins, which may be a ready hole in the layer, so the real chance may be orders of magnitude lower.", "collisions_per_site_and_s_at_10_Pa": [12000.0, 11000.0, 10000.0], "log10_chance_per_collision_if_the_way_in_is_free": {"rev-vdW-DF2": [0.0, 0.0, 0.0], "r²SCAN+rVV10": [0.0, 0.0, 0.0], "optB88-vdW": [0.0, 0.0, 0.0], "RPBE": [-5.1, -4.8, -4.6], "range": [5.1, 4.8, 4.6], "range_without_RPBE": [0.0, 0.0, 0.0]}}}, "in_rev-vdW-DF2": {"apart": {"HCOOH*": "O to 1 Ru (×2); C to 1 Ru", "HCO*": "C to 3 Ru; H to 1 Ru; O to 2 Ru", "OH*": "O to 2 Ru"}, "along_the_path": {"before": {"eV_against_the_top_on_the_structures_mesh": -0.41, "parting_C2–O4_Å": 1.44, "bonded": "O to 1 Ru (×2); C to 2 Ru"}, "top": {"eV_against_the_top_on_the_structures_mesh": 0.0, "parting_C2–O4_Å": 1.93, "bonded": "O to 1 Ru (×2); C to 1 Ru"}, "after": {"eV_against_the_top_on_the_structures_mesh": -0.9, "parting_C2–O4_Å": 2.71, "bonded": "O to 1 Ru; C to 2 Ru; O to 2 Ru"}}, "at_the_top": {"bonds_to_the_slab_Å": {"O1–Ru(s)": [2.11], "C2–Ru(s)": [2.06], "O4–Ru(s)": [2.11]}, "own_bonds_Å": {"O1–C2": 1.27, "C2–H3": 1.1, "O4–H5": 0.98}, "bader_charge_e": -0.69, "bader_charges_e": {"O1": -1.1, "C2": 0.74, "H3": 0.1, "O4": -0.97, "H5": 0.54}, "work_function_eV": {"the_layer_alone": 4.07, "with_it": 4.21}, "wavenumbers_cm-1": "263i 81 90 152 349 363 424 528 567 714 883 1193 1345 2958 3607", "to_the_nearest_spectators_Å": ["O1–H(l) 2.54"], "structure_Å": "O1 0.00 0.00 1.78; C2 0.27 -1.19 1.45; H3 -0.24 -2.03 1.96; O4 2.01 -1.88 1.94; H5 2.64 -1.17 2.20; Ru(s) 0.38 0.85 -0.11; Ru(s) 1.58 -1.54 -0.09; H(l) -1.63 1.89 2.27"}}, "notes": ["Some of the clean face's values are from a cell of another width."], "doubts": ["The barrier to getting through the layer from the gas has no estimate here, and may be what limits this step.", "Some of these results are doubtful; see the notes after them."], "notes_on_the_results": {"doubts": ["In rev-vdW-DF2 1 of 4 starts of HCOOH* didn't stay as they were. The lowest of those became COOH* + H*, 0.23 eV below the given state, which may be short-lived."]}, "run_times": ["a search for a fragment's layers with the learned potential PET-MAD (220 atoms): 4,286 s on 16 vCPUs (AMD EPYC).", "anneals by molecular dynamics, and relaxations with a learned potential, and not DFT (124 atoms): 98 s on one shared H100.", "relaxations with a learned potential, and not DFT (124 atoms): 2 s on one shared H100.", "rev-vdW-DF2 relaxation of a slab in our DFT code, 6 runs (124 atoms): 366 to 2,699 s each on 16 vCPUs (AMD EPYC, Intel Xeon).", "rev-vdW-DF2 single point on a slab in our DFT code, with a search for lower electronic states, 3 runs (124 to 129 atoms): 75 to 2,242 s each on 16 vCPUs (AMD EPYC, Intel Xeon).", "a search for a fragment's poses with the learned potential PET-MAD (105 atoms): 786 s on 16 vCPUs (AMD EPYC).", "a search for a step's saddles with the learned potential PET-MAD, 2 runs (105 to 129 atoms): 603 to 3,078 s each on 16 vCPUs (AMD EPYC, Intel Xeon).", "a search for a fragment's poses among spectators with the learned potential PET-MAD (129 atoms): 553 s on 16 vCPUs (AMD EPYC).", "rev-vdW-DF2 search for a saddle and its ends in our DFT code, with the learned potential PET-MAD choosing the steps (129 atoms): 8,421 s on 16 vCPUs (Intel Xeon).", "r²SCAN+rVV10 single point on a slab in our DFT code, with a search for lower electronic states, 2 runs (124 to 129 atoms): 286 to 368 s each on 16 vCPUs (AMD EPYC).", "optB88-vdW single point on a slab in our DFT code, with a search for lower electronic states, 2 runs (124 to 129 atoms): 65 to 196 s each on 16 vCPUs (AMD EPYC, Intel Xeon).", "RPBE single point on a slab in our DFT code, with a search for lower electronic states, 2 runs (124 to 129 atoms): 129 to 132 s each on 16 vCPUs (Intel Xeon).", "rev-vdW-DF2 force constants of an adsorbate by finite differences in our DFT code (129 atoms): 1,368 s on 16 vCPUs (AMD EPYC)."]}